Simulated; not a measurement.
{"formula": "BaPtIn", "space_group": "P2_13", "property": "orbital make-up of the electronic states", "method": {"name": "r²SCAN, with Löwdin's projections of the states", "program": "our DFT code", "known_error": "In our tests on 61 crystals, our DFT code and VASP agreed within 0.05 eV on a centre and 1 point on a share nine times in ten, but another choice of orbitals often changes a share by 10 to 60% of itself, and typically moves a centre by 0.1 eV, or by 0.3 for an early metal's d and 0.7 for a metal's p."}, "notes": ["Our DFT code projects the states on free atoms' orbitals, made orthogonal by Löwdin's method, and our own script averages over energy, so counts and shares are approximate.", "A shell's centre is the mean energy of the middle 80% of its filled states, over all its element's atoms, and its marks are the means around their 10% and 90% points. Its count includes its share of the bonds, so a formally empty shell has one too.", "Energies are from the Fermi level, and states are counted down to −12 eV, or −17 for Ba 5p, In 5s and In 5p. A shell may have gaps between its marks, so its centre is a mean and needn't be a level. Weight in a distant band can pull a mark far out, and the centre too.", "Densities of states are of both spins, and are converged to about 5%, except beside narrow peaks and in dips. Those at the Fermi level are averaged over about 0.1 eV, so beside a steep edge they take in its tail.", "The rest of the states lies in shells that aren't named, such as most elements' outer s, or in no orbital, as between the atoms. Most metals' empty p shells aren't projected on, so their neighbours' counts and shares take in part of that weight.", "The empty d shell of Ba is projected on for the shares, and not for the counts.", "The d shell of Ba is wide enough to take in part of the neighbours' states, so its weight at the Fermi level can be too high.", "These states are calculated without spin–orbit coupling, which would split Ba 5p, In 5p and Pt 5d."], "values": {"filled_shells": {"Ba 5p": {"electrons_per_atom": 6.0, "centre_eV": -13.96, "lower_mark_eV": -14.1, "upper_mark_eV": -13.8}, "Pt 5d": {"electrons_per_atom": 9.3, "centre_eV": -2.94, "lower_mark_eV": -3.8, "upper_mark_eV": -2.3}, "In 5s": {"electrons_per_atom": 1.5, "centre_eV": -5.44, "lower_mark_eV": -6.9, "upper_mark_eV": -1.3}, "In 5p": {"electrons_per_atom": 2.3, "centre_eV": -2.3, "lower_mark_eV": -5.4, "upper_mark_eV": -0.3}}, "states_at_the_fermi_level_per_eV_per_atom": 0.52, "mean_states_per_eV_per_atom_in_ranges_from_the_fermi_level": {"−1.5 to 0 eV": 0.43, "−0.3 to 0 eV": 0.5, "0 to 0.3 eV": 0.68, "0 to 1.5 eV": 0.55}, "shares_at_the_fermi_level_percent": {"In 5p": 44, "Ba 5d": 29, "Pt 5d": 13, "In 5s": 3, "the rest": 11}, "states_at_the_fermi_level_per_eV_per_atom_of_its_element": {"Ba 5d": 0.45, "Pt 5d": 0.2, "In 5s": 0.05, "In 5p": 0.68}}, "structure": {"cell": {"a": 7.212}, "sites": [["Ba", "4a", 0.0769, 0.0769, 0.0769], ["Pt", "4a", 0.8173, 0.8173, 0.8173], ["In", "4a", 0.4074, 0.4074, 0.4074]], "relaxed_in": "r²SCAN", "starting_structure": "a calculated one from the Open Quantum Materials Database"}, "ground_state": {"method": "r²SCAN", "program": "our DFT code", "energy_above_hull_meV_per_atom": 0, "magnetic_order": "none"}, "notes_on_the_results": {"notes": ["Within 1.5 eV of the Fermi level the density of states, per eV and atom and averaged over about 0.1 eV, is highest (1.04) at +0.95 eV. It stays above half of that from +0.83 to +1.08 eV. Within 1.5 eV of the Fermi level it is lowest (0.10) at the lower end of that range."]}, "run_times": {"this_property": ["Our DFT code, r²SCAN single point with density of states, 2 runs (12 atoms, 5×5×5 k-mesh, 9×9×9 k-mesh for the density of states): 24 to 32 s each on 16 vCPUs (AMD EPYC).", "Of these, the runs added for the analysis of the shells (methods run: r²SCAN) used 6.4 vCPU-minutes.", "Of these, the runs added for the analysis of the Fermi level (methods run: r²SCAN) used 8.5 vCPU-minutes.", "A calculation may also rest on runs that weren't added for it."]}}